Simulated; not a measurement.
{"material": "amorphous SiO₂/largely crystalline HfO₂ with an oxide layer of 75% Sc and 25% Ba", "family": "dipole layers between amorphous silica and largely crystalline hafnia", "design": {"dopant": "Ba", "codopant": "Sc", "share": 75}, "added_cations_1e14_per_cm2": {"Ba": 1.81, "Sc": 5.44}, "method": "Learned potentials made this structure. NEP89 quenched the two films, and PET-MAD relaxed them, and then, with every mass set to 25 u, melted the middle of the stack at 5000 K, held it at 3200 K for 4.5 ps, cooled it to 1400 K in 9 ps and then to 100 K, and relaxed it. r²SCAN at 500 eV (PAW, Γ point, dipole correction) then relaxed it for up to 12 steps, towards 0.12 eV/Å. Atoms tagged 0 stayed where the potentials put them, and those tagged 2 moved as one body. The undoped stacks' and crystalline oxides' values were calculated beforehand in the DFT code, with the same PAW files. A threshold shift is the vacuum step of a blank, which is the same stack with a layer of HfO₂, less this stack's.", "check_against_measurements": "This method missed its check: for six elements, differences between mean shifts were 0.32 V off, where 0.25 was allowed and predicting no change gives 0.44. That supports a large change's direction, and not its size. The other quantities are unchecked. No measured shift was compared for Ba. Measured with Sc alone, in other stacks: −0.05 V for a whole film of its oxide, with fixed charge taken out (Adachi et al., ECS Transactions 11(4), 157, 2007).", "limits": "There is no silicon channel, gate metal or fixed charge, and the layer was put at the interface by hand. The potentials have no explicit long-range electrostatics. PET-MAD's energies favour large dipoles more than r²SCAN's do, so it probably exaggerates differences between layers. The slab's free faces can set its gap. The melt's height is fixed by an assumed volume for each oxide, which the added thickness mostly repeats.", "note": "This is one small glass. Its step scatters from glass to glass by 0.6 to 1.2 V, depending on the layer, so only the mean of many is a prediction. A state's shares are as the DFT code divides it among the atoms, and another division would give other shares.", "zero_of_the_shifts": "The blank only adds HfO₂ to HfO₂, which should shift nothing, yet its vacuum step lies 0.26 ± 0.05 V from that of the stack with no layer, for an unknown cause. So the zero of these shifts is unsure by about that much, and those from the blank were mostly more negative than the measured ones.", "threshold_shift_of_all_cells_V": {"mean": -0.555, "standard_error": 0.081, "cells": 128, "mean_from_the_stack_with_no_layer": -0.291}, "r2SCAN": {"vacuum_step_hafnia_less_silica_eV": -0.939, "slab_gap_eV": 4.282, "highest_filled_state_shares": {"O": 0.93, "Si": 0.0, "Hf": 0.04, "Ba": 0.0, "Sc": 0.02}, "lowest_empty_state_shares": {"O": 0.38, "Si": 0.01, "Hf": 0.21, "Ba": 0.02, "Sc": 0.37}, "threshold_shift_V": -0.852, "largest_force_left_eV_per_angstrom": 0.384, "dopants": {"Ba": {"effective_coordination_number": 5.94, "oxygen_bond_angstrom": 2.77, "share_of_its_oxygens_on_Si": 0.38, "share_of_its_oxygens_on_Hf": 0.62}, "Sc": {"effective_coordination_number": 4.64, "oxygen_bond_angstrom": 2.059, "share_of_its_oxygens_on_Si": 0.48, "share_of_its_oxygens_on_Hf": 0.6}}, "Si_O_Si_bridges": 42, "oxygens_on_one_Si": 12, "O_O_bonds": 0}, "structure_from_the_learned_potentials": {"cell_angstrom": [10.5, 10.5, 29.0], "elements": "O O Si O Si O Si O O O O Si O Si O O Si O O O O O O Si O O O O Si O O O Si Si Si O O Si O O Si O Si O O Si Si O O Si O Si Si O Si Si O O O O O O O O O O O Si O O Si Si Hf O O Hf O Hf Hf O O O O O O Hf O Hf O O O O O Hf Hf O Hf Hf O O Hf Hf O O Hf Hf Hf O O Hf O Hf O O O O O O Hf Hf O O O Hf O Hf O O O O O O O O O O O O Hf O O O Hf Hf O Ba O O O O Sc Sc O Sc O Sc Ba O O O O Sc Sc", "tags": "1110001100010010101011111100111101111010010011000101000010111001101101012222221122122222112122221221112112112121112222121212112111211111211211211111111111111111111", "positions_angstrom": [[6.596, 2.509, 10.461], [3.011, 5.399, 9.98], [1.569, 5.893, 10.473], [10.055, 2.446, 9.043], [4.059, 4.326, 6.093], [10.076, 6.903, 7.884], [4.449, 0.204, 13.204], [8.083, 1.31, 12.417], [9.13, 8.247, 6.006], [6.52, 6.773, 7.847], [8.006, 0.011, 5.938], [5.203, 9.593, 10.685], [5.602, 4.932, 6.027], [1.937, 6.441, 5.785], [1.375, 7.364, 9.806], [5.473, 0.71, 6.675], [8.583, 6.22, 14.077], [7.048, 4.171, 8.079], [7.38, 5.79, 15.131], [9.766, 10.467, 7.791], [9.196, 0.379, 10.247], [5.45, 8.231, 9.859], [4.262, 0.151, 9.927], [3.188, 1.3, 9.576], [5.416, 4.668, 9.787], [10.061, 7.119, 11.742], [3.003, 5.303, 5.247], [2.064, 6.485, 7.41], [9.206, 0.249, 11.85], [9.526, 7.489, 14.618], [10.36, 3.174, 11.63], [7.762, 6.819, 12.742], [3.913, 1.186, 6.519], [8.594, 7.713, 11.601], [6.872, 3.912, 9.669], [6.596, 10.417, 10.828], [1.7, 5.898, 12.119], [9.46, 9.825, 6.301], [8.367, 4.296, 10.22], [7.665, 1.368, 8.132], [1.809, 9.397, 6.042], [7.943, 7.706, 10.064], [6.841, 5.403, 7.024], [6.835, 9.361, 8.051], [8.716, 9.246, 12.2], [9.907, 3.675, 10.176], [6.793, 7.977, 8.906], [0.389, 10.054, 5.517], [3.007, 0.001, 5.81], [6.67, 1.354, 11.583], [3.948, 2.685, 5.8], [3.904, 4.336, 9.211], [1.074, 7.456, 8.245], [0.328, 6.162, 5.48], [9.141, 1.09, 8.807], [9.542, 6.713, 6.358], [0.162, 0.591, 12.524], [3.537, 4.511, 7.573], [3.564, 2.858, 9.83], [5.424, 1.419, 12.629], [0.448, 4.89, 9.845], [3.166, 1.264, 7.965], [1.465, 8.93, 7.605], [1.675, 9.082, 12.048], [4.671, 9.386, 12.22], [2.218, 7.992, 5.28], [2.892, 0.665, 13.032], [1.94, 8.401, 16.312], [8.254, 5.712, 6.244], [1.926, 0.892, 10.536], [6.946, 0.243, 7.181], [1.689, 0.178, 12.006], [9.725, 8.821, 23.316], [2.721, 2.324, 21.747], [7.97, 4.728, 23.743], [7.974, 0.914, 22.228], [9.719, 2.326, 21.744], [4.472, 0.914, 22.231], [4.526, 5.084, 18.388], [7.9, 1.171, 19.975], [2.721, 7.572, 21.731], [0.973, 9.966, 23.748], [6.156, 1.191, 17.872], [7.976, 9.97, 23.749], [9.723, 5.044, 21.928], [6.224, 8.823, 23.32], [6.222, 10.299, 21.938], [0.974, 6.16, 22.211], [4.86, 2.647, 15.456], [8.029, 9.967, 16.297], [4.47, 9.969, 23.753], [3.406, 3.396, 17.775], [9.728, 7.572, 21.728], [2.723, 3.577, 23.329], [6.222, 3.58, 23.324], [7.971, 2.284, 23.7], [2.798, 2.507, 19.531], [9.721, 3.578, 23.326], [9.724, 10.298, 21.932], [6.182, 6.453, 18.117], [3.14, 3.743, 15.765], [7.895, 5.223, 18.532], [4.474, 2.282, 23.704], [1.103, 3.724, 19.395], [6.097, 7.845, 19.632], [0.973, 0.913, 22.226], [9.794, 2.7, 19.574], [7.939, 3.711, 19.901], [0.973, 7.524, 23.686], [9.667, 7.844, 19.668], [0.973, 4.722, 23.744], [0.731, 5.428, 17.986], [1.316, 4.364, 16.48], [4.3, 8.904, 19.839], [6.223, 5.045, 21.923], [7.976, 7.53, 23.682], [6.218, 2.325, 21.744], [2.725, 5.042, 21.93], [2.7, 7.633, 19.582], [7.974, 6.163, 22.209], [9.523, 4.124, 17.97], [4.474, 4.726, 23.745], [7.973, 6.431, 20.132], [2.722, 8.821, 23.319], [9.29, 6.696, 17.967], [7.795, 10.325, 18.323], [0.968, 2.279, 23.701], [4.503, 6.406, 20.08], [0.931, 1.263, 20.091], [7.843, 8.922, 19.854], [6.225, 7.575, 21.73], [6.076, 9.165, 18.023], [4.579, 3.716, 19.901], [2.657, 0.916, 18.166], [1.134, 8.971, 19.646], [0.803, 6.468, 19.986], [4.476, 7.529, 23.682], [6.354, 3.947, 17.853], [6.244, 2.501, 19.575], [2.723, 10.297, 21.935], [2.739, 6.032, 18.318], [4.541, 1.172, 20.035], [4.473, 6.161, 22.209], [0.851, 0.035, 18.402], [4.468, 5.242, 16.1], [5.331, 7.791, 15.586], [9.625, 9.316, 18.25], [9.802, 1.367, 18.039], [9.634, 4.98, 13.921], [0.907, 7.298, 16.941], [0.745, 4.282, 12.95], [6.305, 4.114, 15.752], [7.508, 2.591, 15.459], [9.586, 8.499, 16.344], [1.973, 3.381, 14.175], [0.972, 7.645, 13.075], [10.001, 2.554, 15.586], [5.008, 10.341, 14.686], [2.348, 8.005, 14.814], [0.89, 9.724, 16.367], [3.129, 8.694, 17.438], [4.409, 10.334, 18.462], [6.251, 1.148, 15.737]]}, "structure_after_r2SCAN": {"cell_angstrom": [10.5, 10.5, 29.0], "elements": "O O Si O Si O Si O O O O Si O Si O O Si O O O O O O Si O O O O Si O O O Si Si Si O O Si O O Si O Si O O Si Si O O Si O Si Si O Si Si O O O O O O O O O O O Si O O Si Si Hf O O Hf O Hf Hf O O O O O O Hf O Hf O O O O O Hf Hf O Hf Hf O O Hf Hf O O Hf Hf Hf O O Hf O Hf O O O O O O Hf Hf O O O Hf O Hf O O O O O O O O O O O O Hf O O O Hf Hf O Ba O O O O Sc Sc O Sc O Sc Ba O O O O Sc Sc", "tags": "1110001100010010101011111100111101111010010011000101000010111001101101012222221122122222112122221221112112112121112222121212112111211111211211211111111111111111111", "positions_angstrom": [[6.703, 2.585, 10.556], [3.033, 5.394, 9.992], [1.618, 5.857, 10.539], [10.055, 2.446, 9.043], [4.059, 4.326, 6.093], [10.076, 6.903, 7.884], [4.21, 0.271, 13.048], [7.962, 1.112, 12.494], [9.13, 8.247, 6.006], [6.52, 6.773, 7.847], [8.006, 0.011, 5.938], [5.115, 9.584, 10.658], [5.602, 4.932, 6.027], [1.937, 6.441, 5.785], [1.288, 7.277, 9.813], [5.473, 0.71, 6.675], [7.637, 6.3, 13.878], [7.048, 4.171, 8.079], [6.258, 5.888, 14.651], [9.766, 10.467, 7.791], [9.088, 0.385, 10.237], [5.442, 8.228, 9.852], [4.098, 0.123, 9.97], [3.154, 1.362, 9.548], [5.439, 4.721, 9.796], [9.777, 6.792, 11.845], [3.003, 5.303, 5.247], [2.064, 6.485, 7.41], [9.15, 0.202, 11.824], [8.246, 7.614, 14.609], [9.837, 3.142, 11.697], [7.249, 6.928, 12.368], [3.913, 1.186, 6.519], [8.441, 7.631, 11.526], [6.883, 3.963, 9.675], [6.488, 10.448, 10.774], [1.642, 6.097, 12.141], [9.46, 9.825, 6.301], [8.379, 4.467, 10.081], [7.665, 1.368, 8.132], [1.809, 9.397, 6.042], [8.01, 7.756, 9.952], [6.841, 5.403, 7.024], [6.835, 9.361, 8.051], [8.948, 9.113, 12.105], [9.801, 3.627, 10.19], [6.793, 7.977, 8.906], [0.389, 10.054, 5.517], [3.007, 0.001, 5.81], [6.604, 1.345, 11.596], [3.948, 2.685, 5.8], [3.946, 4.356, 9.202], [1.074, 7.456, 8.245], [0.328, 6.162, 5.48], [9.141, 1.09, 8.807], [9.542, 6.713, 6.358], [0.086, 0.634, 12.441], [3.537, 4.511, 7.573], [3.689, 2.866, 9.806], [5.319, 1.418, 12.598], [0.504, 4.741, 10.144], [3.166, 1.264, 7.965], [1.465, 8.93, 7.605], [1.62, 9.263, 11.575], [4.549, 9.397, 12.183], [2.218, 7.992, 5.28], [2.737, 0.845, 12.744], [1.002, 8.672, 16.004], [8.254, 5.712, 6.244], [1.754, 1.143, 10.338], [6.946, 0.243, 7.181], [1.549, 0.346, 11.756], [8.709, 9.097, 22.978], [1.705, 2.599, 21.409], [6.954, 5.003, 23.404], [6.958, 1.189, 21.889], [8.703, 2.602, 21.406], [3.456, 1.189, 21.892], [3.532, 5.338, 18.064], [6.918, 1.456, 19.683], [1.705, 7.847, 21.392], [-0.043, 10.241, 23.41], [5.218, 1.462, 17.608], [6.96, 10.246, 23.41], [8.707, 5.32, 21.59], [5.208, 9.098, 22.982], [5.206, 10.574, 21.6], [-0.042, 6.435, 21.872], [3.952, 2.796, 15.159], [7.099, 10.365, 16.042], [3.454, 10.245, 23.415], [2.472, 3.608, 17.481], [8.712, 7.848, 21.39], [1.707, 3.853, 22.99], [5.206, 3.856, 22.986], [6.955, 2.56, 23.361], [1.812, 2.759, 19.208], [8.705, 3.854, 22.988], [8.708, 10.574, 21.594], [5.188, 6.716, 17.77], [2.239, 3.911, 15.463], [6.908, 5.484, 18.204], [3.458, 2.558, 23.366], [0.128, 3.976, 19.062], [5.108, 8.111, 19.298], [-0.043, 1.188, 21.888], [8.805, 2.98, 19.241], [6.943, 3.989, 19.581], [-0.043, 7.799, 23.348], [8.684, 8.083, 19.342], [-0.043, 4.997, 23.406], [-0.228, 5.652, 17.617], [0.373, 4.504, 16.201], [3.315, 9.175, 19.51], [5.207, 5.321, 21.584], [6.96, 7.805, 23.343], [5.202, 2.6, 21.405], [1.709, 5.318, 21.592], [1.718, 7.893, 19.246], [6.958, 6.438, 21.87], [8.548, 4.41, 17.674], [3.458, 5.002, 23.406], [6.967, 6.695, 19.791], [1.706, 9.096, 22.98], [8.295, 6.992, 17.623], [6.841, 10.606, 18.094], [-0.048, 2.554, 23.363], [3.516, 6.678, 19.737], [-0.07, 1.524, 19.768], [6.857, 9.181, 19.569], [5.209, 7.85, 21.391], [5.121, 9.438, 17.714], [3.579, 3.999, 19.608], [1.667, 1.161, 17.834], [0.163, 9.222, 19.292], [-0.198, 6.721, 19.638], [3.46, 7.804, 23.343], [5.366, 4.202, 17.552], [5.238, 2.788, 19.258], [1.707, 10.572, 21.596], [1.754, 6.274, 17.993], [3.539, 1.441, 19.697], [3.457, 6.436, 21.871], [-0.142, 0.312, 18.093], [3.489, 5.439, 15.803], [4.521, 7.918, 15.351], [8.647, 9.59, 17.974], [8.814, 1.637, 17.729], [8.706, 5.071, 13.811], [-0.031, 7.523, 16.529], [-0.081, 4.757, 12.706], [5.318, 4.251, 15.425], [6.67, 2.855, 15.207], [8.626, 8.731, 16.108], [1.118, 3.75, 13.836], [0.826, 7.916, 12.661], [9.155, 2.716, 15.126], [4.424, 10.417, 14.576], [1.544, 8.335, 14.514], [-0.054, 9.972, 16.054], [2.171, 8.927, 17.134], [3.435, 10.595, 18.123], [5.562, 1.314, 15.546]]}, "run_times": ["melt and quench of 2 cells with the learned potential PET-MAD, 64 runs (163 atoms): 2,089 to 5,390 s each on 4 vCPUs (AMD EPYC, Intel Xeon).", "r²SCAN relaxation, 128 runs (163 atoms): 116 to 1,160 s each on 16 vCPUs (AMD EPYC, Intel Xeon).", "HSE06 single point, 4 runs (163 atoms): 442 to 1,558 s each on 16 vCPUs (AMD EPYC, Intel Xeon)."]}